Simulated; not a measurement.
{"formula": "CrSiS3", "space_group": "R-3", "property": "dielectric response", "method": {"name": "r²SCAN+rVV10 finite displacements for the vibrations and the Born charges, by forces and Berry phases, and HSE06 perturbation theory for the electronic permittivity, at 0 K, in its magnetic order", "program": "dft", "known_error": "In our tests of this method on magnetic insulators in which HSE06 gave a value, most of them with a U, the electronic permittivity was typically 5% from the measured one (12 crystals, whose mean errors reached 10%), and the static one typically 7% (15, many measured at room temperature, whose mean errors reached 21%), but no tested crystal was made of layers or chains."}, "notes": ["Perturbation theory here doesn't take r²SCAN with spin, so the electronic permittivity is HSE06's, on the same structure.", "The indices and the reflectance, at normal incidence, hold well below the gap and above the vibrations, and the polarisability is by Clausius and Mossotti's relation. A single permittivity is a mean over directions, and the single index and the reflectance follow from the mean electronic permittivity. The principal indices are listed lowest first, and the birefringence is their spread.", "Tensors have x along a and y in the plane of a and b, and a Born tensor is that of the atom at its site's listed position, with a row for each direction of the field.", "The listed frequencies are harmonic, at Γ and transverse, with each degenerate set given once. Stability away from Γ wasn't calculated.", "The remaining notes are on the crystal's structure and ground state.", "Without a U, the gap in r²SCAN+rVV10 of a compound with moments on an open d shell can be several times too narrow.", "r²SCAN+rVV10 can choose the wrong magnetic order, or give one to a crystal that really has none."], "structure": {"cell": {"a": 5.894, "c": 18.845}, "sites": [["Cr", "6c", 0, 0, 0.1663], ["Si", "6c", 0, 0, 0.4414], ["S", "18f", 0.0014, 0.356, 0.4179]], "relaxed_in": "r²SCAN+rVV10", "starting_structure": "a guess, made by putting other elements into another crystal's structure, and relaxing or resizing it with learned potentials"}, "values": {"static_permittivity": 8.7, "electronic_permittivity": 6.86, "ionic_permittivity": 1.83, "refractive_index": 2.62, "principal_refractive_indices": [2.178, 2.815, 2.815], "birefringence": 0.637, "reflectance_below_the_gap": 0.2, "electronic_polarisability_Å3_per_formula_unit": 14.9, "static_permittivity_tensor": [[10.5, 0, 0], [0, 10.5, 0], [0, 0, 5.11]], "electronic_permittivity_tensor": [[7.92, 0, 0], [0, 7.92, 0], [0, 0, 4.74]], "born_charges_e": [{"site": "Cr", "mean": 1.74, "tensor": [[2.18, -0.01, 0], [0.01, 2.18, 0], [0, 0, 0.84]]}, {"site": "Si", "mean": 2.18, "tensor": [[2.92, 0.01, 0], [-0.01, 2.92, 0], [0, 0, 0.72]]}, {"site": "S", "mean": -1.31, "tensor": [[-1.61, 0.16, 0.28], [0.16, -1.79, -0.38], [0.16, -0.17, -0.52]]}], "infrared_active_frequencies_cm-1": [182, 190, 260, 273, 303, 345, 396, 538], "permittivity_that_each_adds": [0.05, 0.35, 0.09, 0.0, 0.76, 0.05, 0.02, 0.51], "other_optical_frequencies_cm-1": [166, 180, 189, 260, 273, 282, 295, 369, 513, 615], "highest_polar_longitudinal_frequency_cm-1": 565}, "ground_state": {"method": "r²SCAN+rVV10", "program": "dft", "energy_above_hull_meV_per_atom": 25, "magnetic_order": "antiferromagnetic"}, "notes_on_the_results": {"notes": ["Of the 1.83 that the ions add to the mean permittivity, 0.76 comes from the vibration at 303 cm⁻¹ (kinetic energy 55% S and 45% Cr), 0.51 from that at 538 cm⁻¹ (59% Si and 41% S) and 0.35 from that at 190 cm⁻¹ (75% S and 16% Si). The polar vibrations' mean frequency, weighted by what each adds and taken over inverse squares, is 287 cm⁻¹. That leaves out those under 190 cm⁻¹, which together add only 0.05.", "The lowest optical vibration's kinetic energy is 61% Cr and 39% S, and the highest one's 94% Si.", "The structure's symmetry forbids piezoelectricity.", "For comparison, the crystal was relaxed again and calculated wholly in PBEsol, with a U of 2.8 eV on Cr, without dispersion forces. Its volume there is 1.4% larger. Its gap on the k-mesh is then 1.41 eV. That gives a mean electronic permittivity of 8.38 and a static one of 9.92, with the lowest vibration at 153 cm⁻¹. That relaxation, and any run in PBEsol with phonons or Berry phases, count in this record's times, but not in its values."]}, "run_times": {"this_property": ["r²SCAN+rVV10 finite-difference Γ-point phonons with their ground state (10 atoms, 98 k-points, spin-polarised): 5.0 min on 16 vCPUs (Intel Xeon).", "r²SCAN+rVV10 single point with Berry-phase polarisation (10 atoms, 5×5×5 k-mesh, spin-polarised): 22 s on 4 vCPUs (Intel Xeon).", "r²SCAN+rVV10 single point with Berry-phase polarisation, 10 runs (10 atoms, 5×5×5 k-mesh, spin-polarised): 17 to 23 s each on 16 vCPUs (Intel Xeon), summing to 3.5 min.", "HSE06 single point (10 atoms, 25 k-points, spin-polarised): 10 s on 16 vCPUs (AMD EPYC).", "HSE06 DFPT permittivity and Born charges with their ground state (10 atoms, 25 k-points, further k-points of its own for the field's response, spin-polarised): 8.7 min on 16 vCPUs (Intel Xeon).", "PBEsol+U single point (10 atoms, 4×4×4 k-mesh, spin-polarised): 14 s on 4 vCPUs (Intel Xeon).", "PBEsol+U relaxation (10 atoms, 4×4×4 k-mesh, spin-polarised, 8 steps): 36 s on 4 vCPUs (Intel Xeon).", "PBEsol+U relaxation (10 atoms, 200 k-points, spin-polarised, 2 steps): 5 s on 16 vCPUs (AMD EPYC).", "PBEsol+U single point with band energies, 3 runs (10 atoms, 200 k-points, spin-polarised): from 7 s (bands at 70 k-points) to 18 s (bands at 75 k-points) on 16 vCPUs, summing to 42 s.", "PBEsol+U DFPT Γ-point phonons, permittivity and Born charges with their ground state (10 atoms, 162 k-points, further k-points of its own for the field's response, spin-polarised): 47 s on 16 vCPUs (AMD EPYC).", "Together these used 5.1 vCPU-hours."]}}